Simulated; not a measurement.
{"fragment": "CH2", "formula": "CH2", "face": "Ti₅Si₃(0001)", "about": "Part of a network of reactions for the thermal atomic layer deposition of Ti5Si3 on itself. The slab was cut from the crystal at rev-vdW-DF2's lattice (a = 7.444, c = 5.105 Å), and is 7.7 Å thick, with its lowest 53% of atoms held and Si and Ti outermost. In rev-vdW-DF2 it had the lowest surface energy of 13 endings of 3 low-index faces that aren't polar, each in its smallest cell, at chemical potentials midway between those of the film's equilibria with its two neighbouring solids. It's a magnet in rev-vdW-DF2, with up to 0.3 μB on an atom, and the learned potentials that proposed its structures take no spin. In rev-vdW-DF2's tests of this slab with Cl, CO and an adatom, a finer k-mesh than the energies' moved an energy of adsorption by up to 0.005 eV (0.2%), and more held layers by 0.08 eV (3.8%), where the percentages are of those energies' mean size. The moments lie in the slab's held underside, and the calculated crystal has none. They vary by a few μB a cell with the method and the k-mesh, at little cost in energy. r²SCAN+rVV10 would make the clean slab a stronger magnet, and 10 meV an atom lower than without spin, but that state isn't used.", "method": "Plane-wave PAW DFT. rev-vdW-DF2 made the structures and vibrations, from starts that learned potentials proposed, and r²SCAN+rVV10, optB88-vdW and RPBE are single points on those structures. optB88-vdW is close kin to rev-vdW-DF2, so their agreement shows little, and RPBE has no dispersion, so it binds large fragments too weakly. A star marks what is adsorbed. Each fragment is alone in its cell on a clean face, where a film that grows is crowded and rough. Energies are electronic, with no zero-point energy unless they say so. The slab is Ti54Si36, with its lowest 48 atoms held, in a cell of 1.44 nm² by 22.5 Å, with a dipole correction. Its k-mesh is 2×2 shifted for structures and 3×3 shifted for energies, which are extrapolated from a Gaussian smearing of 0.2 eV. Each energy had a search for lower electronic states. rev-vdW-DF2's also tested for a magnet, and the other methods have spin only where it found one. Free molecules and solids were relaxed in rev-vdW-DF2 too, in cells and meshes of their own, and each method has one cutoff for them and the slab. Atoms count as bonded within 1.22 times the sum of their covalent radii plus 0.1 Å, and hollows of different stacking aren't told apart. Wavenumbers are with the slab held still, so by the reduced mass the stretch of a bond to one of its atoms is too low, by up to about half where that atom is much the lighter.", "search": "The learned potential PET-MAD relaxed 32 starts, which were made by docking it at random sites. It then tried 16 changes to the lowest. Another learned potential relaxed 96 more starts. DFT relaxed 2 of the proposed structures.", "known_errors": ["Against 9 binding energies of H, O and small molecules on Ru, Rh and Ir, derived from measurements, the mean absolute error was 0.33 eV (29% of the mean size) in rev-vdW-DF2, 0.49 (43%) in r²SCAN+rVV10, 0.33 (29%) in optB88-vdW and 0.29 (25%) in RPBE. In rev-vdW-DF2, all of them were too strong. RPBE's error is mostly that of NH₃ and two alkanes, which it binds too weakly or not at all. In rev-vdW-DF2, 7 differences between them of over 0.2 eV (0.61 on average) were 25% off, and 100% had the right sign. So rev-vdW-DF2 missed our pass mark (0.2 eV and 25%, with differences under 50% off and 85% right in sign). Trends between faces are barely tested. No measured case had a halogen, a precursor or a large ligand, or was on Mo or a compound.", "A random 75 early fragments were searched again, about three times as hard and from another seed. In rev-vdW-DF2 that found a state over 0.1 eV lower (3% of a mean formation energy) in 6 of them, by at most 0.8 eV. The larger ones among them had had about 50 to 65 starts on PET-MAD, where later ones have 112."], "formation_energy_eV": {"reaction": "CH4(g) → CH2* + H2(g)", "rev-vdW-DF2": -0.05, "r²SCAN+rVV10": -0.01, "optB88-vdW": 0.01, "RPBE": 0.59, "range": "0.64 eV, 388% of their mean size (0.06 eV without RPBE)", "signs": "differ, but only by RPBE's"}, "in_rev-vdW-DF2": {"bonded": "C to 3 Ti; H to 1 Ti (×2)", "bonds_to_the_slab_Å": {"C1–Ti(s)": [2.1, 2.1, 2.38], "H2–Ti(s)": [2.13], "H3–Ti(s)": [2.15]}, "own_bonds_Å": {"C1–H2": 1.12, "C1–H3": 1.12}, "bader_charge_e": -0.95, "bader_charges_e": {"C1": -0.95, "H2": -0.0, "H3": 0.0}, "work_function_eV": {"clean": 4.54, "with_it": 4.4}, "d_band_centre_of_the_bonded_atoms_when_clean_eV": 0.95, "moment_of_the_cell_μB": {"clean": 2.07, "with_it": 0.1}, "largest_move_of_a_slab_atom_Å": 0.23, "wavenumbers_cm-1": "172 219 422 448 586 644 1363 2750 2809", "poses_and_their_eV_above_it_on_the_structures_mesh": [["C to 3 Ti; H to 1 Ti (×2)", 0.0], ["C to 1 Si and 2 Ti", 0.04]], "structure_Å": "C1 0.00 0.00 1.09; H2 0.32 -0.83 1.78; H3 -0.54 0.70 1.78; Ti(s) 0.25 -1.63 -0.20; Ti(s) -1.29 1.04 -0.20; Ti(s) 1.76 1.02 -0.16"}, "doubts": ["Some of these results are doubtful; see the notes after them."], "notes_on_the_results": {"doubts": ["It has no spin in r²SCAN+rVV10, which would make the slab a stronger magnet. Its energy includes rev-vdW-DF2's change with spin less the clean slab's, of -0.01 eV.", "It had the program's warning on its electronic state: unconfirmed state."]}, "run_times": ["a search for a fragment's poses with the learned potential PET-MAD (93 atoms): 124 s on 16 vCPUs (AMD EPYC).", "relaxations with a learned potential, and not DFT (93 atoms): 11 s on one shared H100.", "rev-vdW-DF2 relaxation of a slab, 3 runs (90 to 93 atoms): 360 to 627 s each on 16 vCPUs (AMD EPYC, Intel Xeon).", "rev-vdW-DF2 single point on a slab, with a search for lower electronic states, 6 runs (90 to 93 atoms): 87 to 2,087 s each on 16 vCPUs (AMD EPYC, Intel Xeon).", "r²SCAN+rVV10 single point on a slab, with a search for lower electronic states, 2 runs (90 to 93 atoms): 187 to 236 s each on 16 vCPUs (AMD EPYC).", "optB88-vdW single point on a slab, with a search for lower electronic states, 2 runs (90 to 93 atoms): 1,227 to 1,603 s each on 16 vCPUs (AMD EPYC, Intel Xeon).", "RPBE single point on a slab, with a search for lower electronic states, 2 runs (90 to 93 atoms): 799 to 2,018 s each on 16 vCPUs (AMD EPYC, Intel Xeon).", "rev-vdW-DF2 force constants of an adsorbate by finite differences in the DFT code (93 atoms): 655 s on 16 vCPUs (AMD EPYC)."]}